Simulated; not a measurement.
{"formula": "Li2CeThSe4", "space_group": "P2/m", "property": "band gap", "method": {"name": "HSE06, without phonons or spin–orbit coupling", "program": "dft", "known_error": "In our tests HSE06 left no gap in two magnets that are measured to have one of about 1 eV or more."}, "notes": ["The calculation keeps the crystal's symmetry, so it could miss a gap that needs orbitals or charges to order, or atoms to pair.", "The remaining notes are on the crystal's structure and ground state.", "r²SCAN leaves the 4f electron of trivalent Ce at the Fermi level, which can make an insulator a metal. A partly filled 4f shell has several states in r²SCAN, and a calculation can end in one that is up to 0.1 eV per atom above the lowest.", "r²SCAN can give a metal moments that are too large, or that the real one lacks, and can choose the wrong order."], "caution": "The crystal's structure or ground state is in some doubt; see the notes after the results.", "values": {"band_gap_eV": 0.0}, "structure": {"cell": {"a": 7.005, "b": 4.162, "c": 7.248, "beta": 110.02}, "sites": [["Li", "1a", 0, 0, 0], ["Li", "1f", 0, 0.5, 0.5], ["Ce", "1e", 0.5, 0.5, 0], ["Th", "1g", 0.5, 0, 0.5], ["Se", "2m", 0.2366, 0, 0.7395], ["Se", "2n", 0.2351, 0.5, 0.2491]], "relaxed_in": "r²SCAN", "starting_structure": "a calculated one from the Alexandria database"}, "ground_state": {"method": "r²SCAN", "program": "dft", "energy_above_hull_meV_per_atom": 64, "band_gap_eV": 0.0, "band_gap_with_spin_orbit_eV": 0.0, "magnetic_order": "antiferromagnetic", "kind_of_order_is_decided_in_this_method": false}, "notes_on_the_results": {"notes": ["The remaining notes are on the crystal's structure and ground state.", "The magnetic order is undecided, since the lowest states are too close to rank with confidence."]}, "run_times": {"this_property": ["HSE06 single point with band energies, 2 runs (16 atoms, 40 k-points, bands at 10 k-points, spin-polarised): 25 to 27 min each on 32 vCPUs (Intel Xeon).", "PBEsol+U single point, 3 runs (16 atoms, 6 k-points, spin-polarised): 74 to 89 s each on 4 vCPUs (Intel Xeon), summing to 4.2 min.", "PBEsol+U search for the lowest filling of the orbitals (16 atoms, 6 k-points, spin-polarised, light settings): 2.5 min on 4 vCPUs (Intel Xeon).", "Together these used 28 vCPU-hours."]}}